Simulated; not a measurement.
{"formula": "Na2TlPuBr6", "space_group": "R3", "property": "magnetic ordering temperature, exchange couplings and magnons", "method": {"name": "r²SCAN+U (U = 1 eV on Pu) fit to collinear orders' energies, with a classical Monte Carlo", "program": "The DFT code and UppASD 6.0.2", "known_error": "Our tests had too few crystals with such spins to give its error."}, "notes": ["These values belong to the calculated collinear order, which may well not be the real one, and another order would have others.", "The couplings are from the energies of collinear orders, with the relaxed crystal held. 10 runs were made, in cells of up to 40 atoms. The k-meshes have 8 to 18 points. The order's distortion, which is averaged out of the structure, is left out of these runs too. It lowers the calculated order, so the model can understate that order's stability and its ordering temperature.", "The Curie–Weiss temperature is much rougher than an ordering temperature, and can have the wrong sign where couplings compete.", "With the same couplings, quantum spins S would have mean-field and Curie–Weiss temperatures (S + 1)/S times as large as these classical ones.", "With a U the couplings and magnons may still be too strong. Classical spins order too low, which can hide that in the temperature.", "The remaining notes are on the crystal's structure and ground state.", "With spin–orbit coupling a gap in r²SCAN+U is usually too narrow, so it needn't be nearer the real one than the gap without.", "r²SCAN+U can choose the wrong magnetic order, or give one to a crystal that really has none."], "caution": "Some of these results are doubtful; see the notes after them.", "structure": {"cell": {"a": 7.574, "c": 20.695}, "sites": [["Na", "3a", 0, 0, 0], ["Na", "3a", 0, 0, 0.4859], ["Tl", "3a", 0, 0, 0.1971], ["Pu", "3a", 0, 0, 0.6791], ["Br", "9b", -0.0015, 0.3418, 0.4167], ["Br", "9b", 0.0182, 0.6132, 0.2552]], "relaxed_in": "r²SCAN+U (U = 1 eV on Pu)", "starting_structure": "a calculated one from the Alexandria database"}, "values": {"curie_temperature_K": null}, "ground_state": {"method": "r²SCAN+U", "program": "dft", "energy_above_hull_meV_per_atom": 27, "magnetic_order": "ferromagnetic", "kind_of_order_is_decided_in_this_method": false}, "notes_on_the_results": {"notes": ["The fit is too poor for any of the figures below to be given as a value. Such a misfit comes from couplings of more than two spins, from orbitals that are filled differently in different orders, or from longer couplings than could be fitted.", "They are fitted to E = −Σ J e·e over pairs of unit vectors, so a positive J favours parallel spins. There are 2 couplings, out to 8.2 Å, which take in those of longer bonds. The fit misses the energies by 0.01 meV per spin, where those energies span 0.09 meV per spin. The spins are Pu 5.0 μB, by the orders' net moments. Spin–orbit coupling is left out, and the functional describes the f moments of Pu badly, so what follows may be far from the truth.", "The chief couplings in meV, each with the first atom's number of such neighbours: Pu–Pu +0.01 (6 at 7.57 Å), +0.01 (6 at 8.17 Å).", "All of one atom's couplings add up to: Pu +0.14 meV.", "In the model this order is stable against every small turn, so no spiral, canting or other order lies lower.", "In a classical Monte Carlo (UppASD) it orders at 0.42 K, against 0.52 K in mean field. The Curie–Weiss temperature is +0.52 K for these classical spins.", "Magnons, by UppASD's linear spin-wave theory without anisotropy: their band is 0.07 meV wide, and the stiffness D of ħω = Dq² is 0.55 meV Å². That is an exchange stiffness A of 0.00 pJ/m.", "The remaining notes are on the crystal's structure and ground state.", "The ground state's moments on plutonium are the spins alone, without the orbital moments that spin–orbit coupling brings. The real moments on plutonium, and their order, may be quite different, or they may vanish.", "The magnetic order is undecided, since the lowest states are too close to rank with confidence. The spins lie 7.6 Å or more apart and hardly couple, so they would be paramagnetic at all but the lowest temperatures.", "An order of the f orbitals strains the crystal by up to 0.2% and shifts atoms by up to 0.04 Å, which is averaged out in the structure that is given."]}, "run_times": {"this_property": ["r²SCAN+U single point, 8 runs (spin-polarised): from 52 s (40 atoms, 8 k-points) to 4.5 min (40 atoms, 12 k-points) on 16 vCPUs, summing to 17 min.", "r²SCAN+U single point, 2 runs (20 atoms, 16 k-points, spin-polarised): 3.8 to 5.5 min each on 4 vCPUs (Intel Xeon).", "UppASD, classical Heisenberg Monte Carlo temperature scan with the model's ground state and spin waves (1 spin and 6 couplings per cell, supercells of some thousands of spins): 17 s on 16 vCPUs (AMD EPYC).", "Together these used 5.2 vCPU-hours."]}}